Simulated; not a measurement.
{"formula": "Pb2V2O5(SeO3)2", "space_group": "P-1", "property": "band gap", "method": {"name": "HSE06, without phonons or spin–orbit coupling, but for the values that name the coupling", "program": "dft", "known_error": "In our tests on 25 oxides of early transition metals to which it gave 2 to 4 eV, HSE06 missed the measured gap, mostly an edge of absorption, by 0.4 eV on average, and was usually too wide."}, "notes": ["HSE06's band edges were sought on its k-mesh, at points where the ground state's bands lie at or near their edges, and where its own levels pointed to a narrower gap. So a place that symmetry doesn't fix is usually taken from those bands, and is only rough.", "The change that spin–orbit coupling makes to the gap is from HSE06 made self-consistent with it.", "Coordinates of k are in the reciprocal axes of the conventional cell."], "values": {"band_gap_eV": 3.66, "gap_type": "indirect", "valence_top_at": "near k = (0.34, 0.11, −0.43)", "conduction_bottom_at": "near k = (−0.44, 0.37, 0.36)", "least_direct_gap_eV": 3.7, "least_direct_gap_at": "near k = (0.45, 0.34, −0.57)", "band_gap_with_spin_orbit_eV": 3.63, "least_direct_gap_with_spin_orbit_eV": 3.68}, "measured": ["Measured on Pb2V2Se2O11 (triclinic): band gap 2.39 eV."], "structure": {"cell": {"a": 6.864, "b": 7.191, "c": 9.865, "alpha": 96.62, "beta": 93.55, "gamma": 95.54}, "sites": [["Pb", "2i", 0.1308, 0.4494, 0.2516], ["Pb", "2i", 0.1761, 0.1435, 0.8937], ["V", "2i", 0.333, 0.9433, 0.2474], ["V", "2i", 0.3403, 0.8387, 0.5507], ["Se", "2i", 0.3347, 0.661, 0.9525], ["Se", "2i", 0.3407, 0.4032, 0.5993], ["O", "2i", 0.119, 0.75, 0.9224], ["O", "2i", 0.1204, 0.7327, 0.532], ["O", "2i", 0.1345, 0.7827, 0.2253], ["O", "2i", 0.23, 0.3945, 0.7458], ["O", "2i", 0.2575, 0.1216, 0.1764], ["O", "2i", 0.2659, 0.471, 0.0364], ["O", "2i", 0.3328, 0.0226, 0.4328], ["O", "2i", 0.3666, 0.9745, 0.7078], ["O", "2i", 0.4472, 0.7008, 0.3709], ["O", "2i", 0.4512, 0.819, 0.0893], ["O", "2i", 0.4609, 0.6306, 0.6261]], "relaxed_in": "r²SCAN", "starting_structure": "a measured one from the Crystallography Open Database"}, "ground_state": {"method": "r²SCAN", "program": "dft", "energy_above_hull_meV_per_atom": 0, "band_gap_eV": 2.65, "band_gap_with_spin_orbit_eV": 2.63, "magnetic_order": "none"}, "run_times": {"this_property": ["HSE06 single point with band energies (34 atoms, 24 k-points, bands at 7 k-points): 67 s on 32 vCPUs (Intel Xeon).", "HSE06 single point with band energies (34 atoms, 8 k-points, bands at 3 k-points): 27 s on 16 vCPUs (AMD EPYC).", "HSE06+SOC single point with band energies (34 atoms, 8 k-points, bands at 3 k-points): 4.9 min on 32 vCPUs (Intel Xeon).", "Together these used 3.3 vCPU-hours."]}}